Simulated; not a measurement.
{"formula": "Ag2(NO3)Br", "space_group": "Pnma", "property": "refractive index and optical absorption", "method": {"name": "r²SCAN by independent particles, moved to HSE06's gap, without excitons, local fields, phonons or spin–orbit coupling", "program": "dft", "known_error": "In our tests on 54 crystals with direct gaps over 1.2 eV, it missed the refractive index measured below the gap by 3% on average, while Abbe numbers were about a quarter too high, and absorption near the edge was often only half the measured."}, "notes": ["Local fields, which are strong in a molecule or a molecular ion, would lower the index most along its bonds, and can halve the birefringence.", "The onsets share the error of HSE06's gap. In our tests on 80 compounds of Cu or Ag, HSE06 missed the measured gap by 0.35 eV on average, and was usually too narrow.", "The remaining notes are on the crystal's structure and ground state.", "r²SCAN puts Cu's and Ag's filled d levels too high, so such a compound's gap is typically 0.8 to 1.5 eV too narrow, and can close."], "values": {"refractive_index_at_long_wavelengths": 1.98, "electronic_permittivity": 3.92, "refractive_index_at_589_nm": 2.05, "refractive_index_at_589_nm_by_polarisation": {"along a": 2.01, "along b": 2.14, "along c": 1.98}, "birefringence_at_long_wavelengths": 0.13, "birefringence_at_589_nm": 0.159, "abbe_number": 19, "onset_of_direct_absorption_at_1_per_μm_eV": 3.58, "onset_above_band_gap_eV": 0.46, "onset_of_direct_absorption_at_10_per_μm_eV": 3.87, "direct_absorption_at_589_nm_per_μm": 0, "efficiency_of_an_ideal_solar_cell_0.5_μm_thick_by_direct_absorption_percent": 0.9}, "structure": {"cell": {"a": 6.734, "b": 5.08, "c": 13.001}, "sites": [["Ag", "4c", 0.1399, 0.25, 0.2486], ["Ag", "4c", 0.2599, 0.25, 0.9733], ["N", "4c", 0.1456, 0.25, 0.6489], ["Br", "4c", 0.3885, 0.25, 0.4105], ["O", "4c", 0.2882, 0.25, 0.7102], ["O", "8d", 0.0719, 0.0363, 0.6178]], "relaxed_in": "r²SCAN", "starting_structure": "a measured one from the Crystallography Open Database"}, "ground_state": {"method": "r²SCAN", "program": "dft", "energy_above_hull_meV_per_atom": 0, "magnetic_order": "none"}, "notes_on_the_results": {"notes": ["Every transition is moved up by 1.01 eV, which makes the least direct gap 3.44 eV, as in HSE06. The band gap in HSE06 is 3.12 eV, and without phonons nothing is absorbed between the two.", "The transition across r²SCAN's least direct gap, at Γ, is forbidden or nearly so: its Kane energy 2|p|²/m is under 0.01 eV. The first transition at that point whose mean Kane energy is 1 eV or more lies 1.91 eV higher.", "The polarisations' onsets lie close together: their spread, from where one reaches 1 per μm to where all do, is 0.02 eV.", "Up to 10 eV, the mean ε₂, smoothed by 0.1 eV, has peaks of 1.9 at 4.0 eV, 4.1 at 6.6 eV and 4.0 at 9.5 eV.", "Sunlight (AM1.5G) offers 1.3 mA/cm² above the band gap of 3.12 eV, of which a film 500 nm thick on a mirror, with no reflection at its front, absorbs 0.3 by direct transitions. With only the radiative loss of a perfect absorber with that gap, a film's efficiency would be 0.9%. With so indirect a gap a real film also absorbs with a phonon's help, as silicon does, and could be far more efficient."]}, "run_times": {"this_property": ["HSE06 single point with band energies (28 atoms, 30 k-points, bands at 8 k-points): 81 s on 16 vCPUs (AMD EPYC).", "r²SCAN single point with independent-particle optics, 2 runs (28 atoms, 48 k-points): 43 s (1 k-point for the optics, 42 empty bands) and 16 min (92 empty bands, k·p interpolation between the k-points) on 4 vCPUs (AMD EPYC).", "Together these used 87 vCPU-minutes."]}}